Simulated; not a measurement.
{"formula": "Cu2CoSnSe4", "space_group": "I-4", "property": "Bader charges", "method": {"name": "r²SCAN, with Bader's analysis of the density", "program": "our DFT code", "known_error": "In our tests on over 100 crystals, our DFT code's and VASP's mean charges of an element differed by 0.01 e in the median, and by about 0.3 e at most, in perchlorates, where our DFT code's match a calculation with all the electrons."}, "notes": ["A Bader charge is not an oxidation state: in a salt it's usually smaller, and in an alloy it also counts how the atoms share the space.", "Our own script averages the atoms' charges, and gives any maximum of the density on a bond between two like atoms of a non-metal or metalloid to those atoms.", "The values leave out spin–orbit coupling.", "The remaining notes are on the crystal's structure and ground state.", "r²SCAN can choose the wrong magnetic order, or give one to a crystal that really has none."], "caution": "The crystal's structure or ground state is in some doubt; see the notes after the results.", "values": {"mean_charges_e": {"Cu": 0.43, "Co": 0.76, "Sn": 1.2, "Se": -0.7}, "mean_basin_volumes_Å3": {"Cu": 15.2, "Co": 14.4, "Sn": 21.8, "Se": 28.6}}, "structure": {"cell": {"a": 5.652, "c": 11.325}, "sites": [["Cu", "2a", 0, 0, 0], ["Cu", "2c", 0, 0.5, 0.25], ["Co", "2b", 0, 0, 0.5], ["Sn", "2d", 0, 0.5, 0.75], ["Se", "8g", 0.2354, 0.2633, 0.3824]], "relaxed_in": "r²SCAN", "starting_structure": "a calculated one from the Materials Project"}, "ground_state": {"method": "r²SCAN", "program": "our DFT code", "energy_above_hull_meV_per_atom": 0, "magnetic_order": "antiferromagnetic"}, "notes_on_the_results": {"notes": ["The remaining notes are on the crystal's structure and ground state.", "Without a U, the gap in r²SCAN of a compound with moments on an open d shell can be several times too narrow."]}, "run_times": {"this_property": ["Our DFT code, r²SCAN single point with Bader charges (16 atoms, 120 k-points, spin-polarised): 99 s on 16 vCPUs (Intel Xeon)."]}}